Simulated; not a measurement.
{"molecule": "LuF3", "what": "How lutetium trifluoride ionises, takes up an electron and breaks into ions, in the gas", "formula": "F3Lu", "about": "Each species is calculated as one molecule in vacuum, in its lowest form found. Molecules are chosen to fill series, and some have never been made.", "series": ["The ions of MF3, in the gas", "The ions of LuX3, in the gas", "The ions of LuFₙ, in the gas", "Ions by the loss of F from MF3, in the gas", "Ions by the loss of X from LuX3, in the gas", "Ions by the loss of F from LuFₙ, in the gas"], "method": {"program": "PySCF 2.15.1, with density fitting. Our own code converges most of its orbitals, by direct minimisation, moves the atoms, and does some of its sums in a faster order.", "structures": "Relaxed in ωB97X-D3(BJ) and def2-TZVP (def2-SVP on C and H past 12 atoms), with core potentials beyond Kr, and with diffuse s and p functions for an anion. Differences of its forces gave the harmonic vibrations. Hirshfeld's charges and spins rest on spherical, spin-restricted Hartree–Fock atoms in their ground configurations, with fractional fillings.", "search": "A neutral's shapes, conformers and spins were searched with the learned potential OrbMol-v2, and then with DFT. Each ion was relaxed in its likely spins, first in def2-SVP, from the neutral's structure, from forms that the potential proposed and, with up to 8 atoms, from stretched and bent ones. It's the lowest form that any start reached, even if its bonds changed. Other isomers weren't searched for, and may lie lower.", "energies": "Differences of single points on those structures, with all electrons and scalar relativity (X2C), in x2c-TZVPPall with diffuse s, p and d functions (on H, x2c-TZVPall with a diffuse s). Each electronic state is the lowest found in ωB97X-D3(BJ), and the other methods start from it. Open shells are unrestricted, and so is a singlet where that was found to lower it. The main method is ωB97M-V, whose VV10 term is added after convergence, and B2GP-PLYP is a double hybrid. Each species has the spin that is lowest in ωB97M-V, unless all three other functionals put another lower. PBE0, and r²SCAN more so, tend to spread a hole or an extra electron too widely, which makes such ions too stable. An anion counts only if it holds its electron, in ωB97M-V and at its own structure, since the energy of one that doesn't depends on the basis.", "CCSD(T)": "On BHandHLYP's determinant of the same state, in x2c-QZVPPall with diffuse s to f functions (on H, x2c-TZVPPall with diffuse s and p). The empty orbitals are cut to the natural ones with fillings over about 10⁻⁴, and MP2 adds the rest. The valence is correlated, with the outer core of groups 1 to 12 and the filled d shell of groups 13 and 14. It isn't extrapolated to a complete basis.", "shared_terms": "Every method's value includes the same spin–orbit shift, from two-component X2C with Boettger's screening, in a split-valence basis, with 30% exact and 70% non-collinear Slater exchange, whose spin part is scaled where a transition metal's spin would otherwise change. In tests that scaling itself lowered a state by up to 0.14 eV (2% of an ionisation energy), and which states had it isn't recorded. The shift can also miss much of a degenerate level's lowering, which matters most in small radicals of heavy metals. Adiabatic values and thresholds are for 0 K, with the same unscaled zero-point energies. Vertical ones have none. An affinity is positive where the anion lies below the neutral.", "neutrals_whose_search_was_refined_in_PBE0-D3(BJ)_in_dft": ["LuF3", "LuF2"]}, "checks_against_measurements": ["On 24 measured vertical ionisation energies of transition metals' compounds (d⁰ and d¹⁰ halides and oxides, metallocenes and two carbonyls), ωB97M-V is off by a mean of 0.22 eV (2.3%), which passes the limit of 5% that was set beforehand, as do its trends. It had no case like this one, so this counts as unchecked.", "On 23 measured adiabatic ionisation energies of transition metals' compounds (small oxides, carbonyls, Cp compounds and three monofluorides), ωB97M-V is off by a mean of 0.22 eV (2.9%), which passes the limit of 5% that was set beforehand, as do its trends. It had no case like this one, so this counts as unchecked.", "On 36 measured adiabatic electron affinities of transition metals' compounds (mostly oxides and carbonyls, with only two halides), ωB97M-V is off by a mean of 0.20 eV (9.8%), which passes the limit of 12% that was set beforehand, as do its trends. It had no case like this one, so this counts as unchecked.", "On 14 measured vertical detachment energies (two thirds of them of metal halides' closed-shell anions), ωB97M-V is off by a mean of 0.13 eV (2.7%), but that is too few to judge. It gave no value for 1 more. Its mean signed error is -2.0%, and its largest is 0.22 eV. Its differences between related molecules are 17% off, and 5 of the 5 that are clearly not zero have the right sign. The other methods' mean errors are PBE0-D3(BJ) 11.1% on 14, r²SCAN-D4 15.0% on 14, B2GP-PLYP-D3(BJ) 5.4% on 14, CCSD(T) 1.2% on 14.", "On 16 measured thresholds of dissociative ionisation (of halomethanes, three hydrides and three carbonyls), ωB97M-V is off by a mean of 0.25 eV (2.1%), which passes the limit of 3% that was set beforehand, as do its trends. It had no case like this one, so this counts as unchecked.", "Vertical affinities and the other thresholds have no check of their own."], "check_of_the_search": "120 of these molecules, of up to 25 atoms, were drawn at random and calculated again from other starts, with twice the search. Of 63 main-group ones, 59 kept their ionisation energies and adiabatic affinity within 0.05 eV (about 0.5% of an ionisation energy), and in 1 a value changed by over 0.2 eV or only one search found the ion. Of 57 with a transition metal, 54 kept their ionisation energies and adiabatic affinity within 0.05 eV (about 0.5% of an ionisation energy), and in none a value changed by over 0.2 eV or only one search found the ion.", "check_in_a_second_code": "Psi4 1.11 repeated ωB97M-V's single points for 56 small molecules drawn at random, from its own first guess and with no search for the electronic state. Of 99 adiabatic ionisation energies and affinities, 88 agree within 0.02 eV (about 0.2% of an ionisation energy, or 1% of an affinity), and 9 differ by over 0.1 eV. In 8 of those Psi4's total energies are the higher, as they would be if it stopped in a higher state. The median difference is 0.3 meV. ", "doubts": ["Some of these results are doubtful; see the notes after them."], "ionisation": {"vertical_ionisation_energy": {"eV": {"ωB97M-V": 13.57, "PBE0-D3(BJ)": 12.99, "r²SCAN-D4": 12.34, "B2GP-PLYP-D3(BJ)": 13.67, "CCSD(T)": 14.06}, "agreement": "They agree on its sign, and span 1.72 eV (13% of ωB97M-V's).", "of_which_eV": {"spin–orbit": -0.01}}, "adiabatic_ionisation_energy": {"eV": {"ωB97M-V": 12.51, "PBE0-D3(BJ)": 12.33, "r²SCAN-D4": 12.13, "B2GP-PLYP-D3(BJ)": 12.7, "CCSD(T)": 12.79}, "agreement": "They agree on its sign, and span 0.66 eV (5% of ωB97M-V's).", "of_which_eV": {"zero-point": 0.0, "spin–orbit": 0.01}}, "the_ion's_relaxation_from_the_neutral's_structure_in_ωB97M-V_eV": -1.08, "the_orbital_that_is_emptied_in_ωB97M-V": {"percent_on": {"F 2p": 92, "Lu 4f": 7}, "rms_radius_Å": 2.0, "without_that_electron_it_is_a": "doublet"}}, "attachment": {"vertical_electron_affinity": {"eV": {"ωB97M-V": 0.86, "PBE0-D3(BJ)": 1.06, "r²SCAN-D4": 1.11, "B2GP-PLYP-D3(BJ)": 0.95, "CCSD(T)": 0.88}, "agreement": "They agree on its sign, and span 0.25 eV (29% of ωB97M-V's).", "of_which_eV": {"spin–orbit": 0.0}}, "adiabatic_electron_affinity": {"eV": {"ωB97M-V": 1.12, "PBE0-D3(BJ)": 1.27, "r²SCAN-D4": 1.29, "B2GP-PLYP-D3(BJ)": 1.22, "CCSD(T)": 1.23}, "agreement": "They agree on its sign, and span 0.17 eV (15% of ωB97M-V's).", "of_which_eV": {"zero-point": 0.01, "spin–orbit": 0.0}}, "anion's_vertical_detachment_energy": {"eV": {"ωB97M-V": 1.31, "PBE0-D3(BJ)": 1.47, "r²SCAN-D4": 1.45, "B2GP-PLYP-D3(BJ)": 1.41, "CCSD(T)": 1.4}, "agreement": "They agree on its sign, and span 0.16 eV (12% of ωB97M-V's).", "of_which_eV": {"spin–orbit": 0.0}}, "the_ion's_relaxation_from_the_neutral's_structure_in_ωB97M-V_eV": -0.25, "the_extra_electron's_orbital_in_the_relaxed_anion_in_ωB97M-V": {"percent_on": {"Lu 6s": 52, "Lu 5d": 12, "beyond the free atoms' filled and partly filled shells": 32}, "rms_radius_Å": 2.4, "without_that_electron_it_is_a": "singlet"}}, "breaking": {"a_threshold_is": "The least energy that an electron has to bring, for two parts at rest in their lowest forms. An ion can appear later than that, since no barrier or rate of breaking is calculated, and attachment happens only at the molecule's resonances, which aren't calculated either. A negative threshold means that the step gives out energy. To break a bond into neutrals or an ion pair, an electron usually has to excite the molecule first, which can take several eV more than the energy given. Only the breaks that are listed were calculated, and another, such as one within a ligand or the loss of H2 or HX, may need less.", "breaks": [{"parts": [{"species": "LuF2", "name": "lutetium difluoride", "spins": {"LuF2": "doublet", "LuF2⁺": "singlet", "LuF2⁻": "singlet"}, "in_ωB97M-V_eV": {"adiabatic ionisation energy": 6.94, "adiabatic electron affinity": 1.46}}, {"species": "F", "name": "fluorine atom", "spins": {"F": "doublet", "F⁺": "triplet", "F⁻": "singlet"}, "in_ωB97M-V_eV": {"adiabatic ionisation energy": 17.43, "adiabatic electron affinity": 3.34}}], "thresholds": [{"bond dissociation energy at 0 K": "LuF3 → LuF2 + F", "eV": {"ωB97M-V": 6.49, "PBE0-D3(BJ)": 6.26, "r²SCAN-D4": 6.43, "B2GP-PLYP-D3(BJ)": 6.41, "CCSD(T)": 6.48}, "agreement": "They agree on its sign, and span 0.23 eV (4% of ωB97M-V's).", "of_which_eV": {"zero-point": -0.05, "spin–orbit": 0.0}}, {"dissociative ionisation": "e⁻ + LuF3 → LuF2⁺ + F + 2 e⁻", "eV": {"ωB97M-V": 13.43, "PBE0-D3(BJ)": 13.3, "r²SCAN-D4": 13.42, "B2GP-PLYP-D3(BJ)": 13.43, "CCSD(T)": 13.41}, "agreement": "They agree on its sign, and span 0.13 eV (1% of ωB97M-V's).", "of_which_eV": {"zero-point": -0.03, "spin–orbit": 0.0}, "dissociation_energy_of_LuF3⁺_into_these_in_ωB97M-V_eV": 0.92}, {"dissociative ionisation": "e⁻ + LuF3 → LuF2 + F⁺ + 2 e⁻", "eV": {"ωB97M-V": 23.92, "PBE0-D3(BJ)": 23.69, "r²SCAN-D4": 23.95, "B2GP-PLYP-D3(BJ)": 23.78, "CCSD(T)": 23.8}, "agreement": "They agree on its sign, and span 0.26 eV (1% of ωB97M-V's).", "of_which_eV": {"zero-point": -0.05, "spin–orbit": 0.01}, "dissociation_energy_of_LuF3⁺_into_these_in_ωB97M-V_eV": 11.41}, {"dissociative attachment": "e⁻ + LuF3 → LuF2⁻ + F", "eV": {"ωB97M-V": 5.02, "PBE0-D3(BJ)": 4.94, "r²SCAN-D4": 5.21, "B2GP-PLYP-D3(BJ)": 5.05, "CCSD(T)": 4.95}, "agreement": "They agree on its sign, and span 0.27 eV (5% of ωB97M-V's).", "of_which_eV": {"zero-point": -0.06, "spin–orbit": 0.01}, "dissociation_energy_of_LuF3⁻_into_these_in_ωB97M-V_eV": 6.14}, {"dissociative attachment": "e⁻ + LuF3 → LuF2 + F⁻", "eV": {"ωB97M-V": 3.15, "PBE0-D3(BJ)": 3.04, "r²SCAN-D4": 3.14, "B2GP-PLYP-D3(BJ)": 3.06, "CCSD(T)": 3.13}, "agreement": "They agree on its sign, and span 0.11 eV (3% of ωB97M-V's).", "of_which_eV": {"zero-point": -0.05, "spin–orbit": 0.01}, "dissociation_energy_of_LuF3⁻_into_these_in_ωB97M-V_eV": 4.27}, {"ion pair": "e⁻ + LuF3 → LuF2⁺ + F⁻ + e⁻", "eV": {"ωB97M-V": 10.09, "PBE0-D3(BJ)": 10.08, "r²SCAN-D4": 10.14, "B2GP-PLYP-D3(BJ)": 10.08, "CCSD(T)": 10.07}, "agreement": "They agree on its sign, and span 0.07 eV (1% of ωB97M-V's).", "of_which_eV": {"zero-point": -0.03, "spin–orbit": 0.01}}]}], "notes": ["In ωB97M-V the lowest dissociative ionisation here is e⁻ + LuF3 → LuF2⁺ + F + 2 e⁻, at 13.43 eV. It's the lowest in the other methods too.", "In ωB97M-V the lowest dissociative attachment here is e⁻ + LuF3 → LuF2 + F⁻, at 3.15 eV. It's the lowest in the other methods too."]}, "structures": [{"species": "LuF3", "spin": "singlet", "in_ωB97X-D3(BJ)": {"parts": [{"part": "Lu", "count": 1, "Hirshfeld_charge_e": 1.11}, {"part": "F", "count": 3, "distances_Å": {"Lu–F": 1.969}, "Hirshfeld_charge_e": -0.37}], "angles_degrees": {"F–Lu–F": [120]}, "zero_point_energy_eV": 0.128, "harmonic_wavenumbers_cm⁻¹": "38 140 143 574 575 588", "atoms_Å": "Lu 0.000 0.000 0.000; F 0.380 1.181 -1.530; F 1.375 -0.305 1.376; F -1.791 -0.791 0.208"}}, {"species": "LuF3⁺", "spin": "doublet", "⟨S²⟩_in_ωB97M-V": 0.76, "starts_relaxed": {"by the learned potential": 18, "by DFT": 7}, "in_ωB97X-D3(BJ)": {"parts": [{"part": "Lu", "count": 1, "Hirshfeld_charge_e": 1.42, "Hirshfeld_spin": -0.01}, {"part": "F", "count": 2, "distances_Å": {"Lu–F": 2.052}, "Hirshfeld_charge_e": -0.07, "Hirshfeld_spin": 0.51}, {"part": "F", "count": 1, "distances_Å": {"Lu–F": 1.882}, "Hirshfeld_charge_e": -0.28, "Hirshfeld_spin": 0.0}], "angles_degrees": {"F–Lu–F": [58, 114]}, "zero_point_energy_eV": 0.131, "harmonic_wavenumbers_cm⁻¹": "100 115 329 341 545 680", "atoms_Å": "Lu 0.000 0.000 0.000; F 0.709 1.833 -0.588; F 1.173 1.168 1.212; F -1.825 0.012 0.461"}}, {"species": "LuF3⁻", "spin": "doublet", "⟨S²⟩_in_ωB97M-V": 0.75, "starts_relaxed": {"by the learned potential": 18, "by DFT": 7}, "in_ωB97X-D3(BJ)": {"parts": [{"part": "Lu", "count": 1, "Hirshfeld_charge_e": 0.23, "Hirshfeld_spin": 0.96}, {"part": "F", "count": 3, "distances_Å": {"Lu–F": 2.009}, "Hirshfeld_charge_e": -0.41, "Hirshfeld_spin": 0.01}], "angles_degrees": {"F–Lu–F": [109]}, "zero_point_energy_eV": 0.119, "harmonic_wavenumbers_cm⁻¹": "128 136 140 499 500 522", "atoms_Å": "Lu 0.000 0.000 0.000; F 0.592 0.515 -1.849; F 1.537 -0.849 0.976; F -1.514 -1.315 -0.127"}}], "notes_on_the_results": {"doubts": ["ωB97M-V is 0.49 eV from CCSD(T) for the vertical ionisation energy, so the main value is unsure."]}, "run_times": ["ωB97X-D3(BJ) relaxations of a neutral species, with its vibrations, and its single points in four functionals and with spin–orbit coupling, and its ions at that structure, its Hartree–Fock orbitals and its dipole in small fields, in PySCF, 3 runs (1 to 4 atoms): 14 to 581 s each on 4 vCPUs (AMD EPYC).", "CCSD(T) in a quadruple-zeta basis, in PySCF, 9 runs (3 to 4 atoms): 65 to 576 s each on 8 vCPUs (AMD EPYC).", "search over the ions' shapes, conformers and spins, with the learned potential OrbMol-v2, 2 runs (3 to 4 atoms): 18 to 23 s each on 4 vCPUs (AMD EPYC).", "ωB97X-D3(BJ) relaxations of a cation, with its vibrations, and its single points in four functionals and with spin–orbit coupling, in PySCF, 3 runs (1 to 4 atoms): 10 to 733 s each on 4 vCPUs (AMD EPYC).", "ωB97X-D3(BJ) relaxations of an anion, with its vibrations, and its single points in four functionals and with spin–orbit coupling, in PySCF, 3 runs (1 to 4 atoms): 13 to 1,537 s each on 4 vCPUs (AMD EPYC, Intel Xeon).", "CCSD(T) in a quadruple-zeta basis, in PySCF, 3 runs (1 atoms): 7 to 8 s each on 4 vCPUs (AMD EPYC)."]}